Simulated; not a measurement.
{"formula": "Lu2SiO5", "space_group": "P2_1/c", "property": "point defect", "of": {"defect": "Al on Si's site"}, "method": {"name": "HSE06 supercell at one k-point, with the atoms held where r²SCAN left them after a search in PBEsol, and corrected for its size", "program": "VASP 6.6.1, with our DFT code for the band gap and the permittivities, and pydefect 0.10.1 for the correction", "known_error": "Only two deep acceptors' levels were checked, which were 0.06 and 0.13 eV deeper than measured; it binds localised holes less deeply than our study in r²SCAN, by up to 2 eV in the widest gaps."}, "notes": ["Charges from +1 to −1 were calculated, in a supercell of 128 atoms whose images lie 12.1 Å apart. There, at one mean-value k-point, away from Γ, VASP relaxed ten defect structures with PBEsol, and then, with r²SCAN, the best at each charge that the defect held. A relaxation stops, often at its first step in the second functional, once it is predicted to gain under 4 meV more in the first or 8 meV in the second, and that gain is counted. One that runs out of steps may have up to 50 meV left. The size correction (after Kumagai and Oba) uses a static permittivity of 10.6 to 12.7 by axis.", "Only the nearest neighbours are listed, so longer bonds may be left out.", "The remaining notes are on the crystal's structure and ground state.", "A real form can lie above another if it is made at high pressure or temperature. DFT can also misrank two forms, as r²SCAN puts rutile above anatase, and hcp Co above bcc.", "The gap in r²SCAN is typically 20 to 30% too narrow, by our tests."], "caution": "Some of these results are doubtful; see the notes after them.", "structure": {"cell": {"a": 9.044, "b": 6.636, "c": 6.609, "beta": 101.55}, "sites": [["Lu", "4e", 0.0328, 0.1187, 0.2296], ["Lu", "4e", 0.3557, 0.141, 0.0082], ["Si", "4e", 0.2978, 0.5966, 0.0002], ["O", "4e", 0.1081, 0.1216, 0.925], ["O", "4e", 0.1152, 0.6455, 0.9769], ["O", "4e", 0.2884, 0.0599, 0.3023], ["O", "4e", 0.3565, 0.0632, 0.6842], ["O", "4e", 0.3993, 0.704, 0.5031]], "relaxed_in": "r²SCAN", "starting_structure": "a measured one from the Crystallography Open Database"}, "values": {"host_band_gap_eV": 6.35, "stable_charges": [0, -1], "further_charges_may_be_stable": true, "transition_levels": [{"charges": "0/-1", "above_valence_band_eV": 0.95, "below_conduction_band_eV": 5.39}]}, "ground_state": {"method": "r²SCAN", "program": "our DFT code", "energy_above_hull_meV_per_atom": 19, "magnetic_order": "none"}, "notes_on_the_results": {"notes": ["VASP then ran HSE06 on three of the defect's structures and on the perfect cell, with the atoms held. Those are the states that were stable in r²SCAN or might become so, and the hybrid hasn't tested any other charge. The valence-band top is the perfect cell's highest level, moved by r²SCAN's step from its k-point to the true top, and the gap of 6.3 eV is HSE06's by our DFT code.", "As the Fermi level rises through the gap, the defect's charge goes from 0 to −1. (0/−1) lies 0.95 eV above the valence-band top and 5.39 eV below the conduction-band bottom. No positive state was found to be stable in the gap (but no starting structure put a second hole into the first one's distortion).", "Counting from the valence-band top, the study from r²SCAN's energies, in the same gap, has (0/−1) at 1.49 eV. That study's energy at a charge of 0 isn't plain r²SCAN's, whose self-interaction tends to spread a carrier. The trapped hole's energy is taken from its orbital, as calculated in the same structure without that carrier.", "At a charge of −1, it has 4 O at 1.72 to 1.80 Å, where Si had 4 O at 1.61 to 1.66 Å. At a charge of 0, with one unpaired electron and 66% of the atoms' spin on one O, it has 4 O at 1.71 to 1.79 Å, where Si had 4 O at 1.61 to 1.66 Å.", "With self-interaction taken out, the study in r²SCAN traps a hole 1.49 eV from the valence-band top, at a charge of 0. Methods can differ by half an eV or more on such a carrier, even on one structure.", "HSE06 often makes so wide a gap too narrow, by a few tenths of an eV or, in the widest, by over 2 eV, so levels may lie further from one edge or both than is given, and one just inside the true gap may be missed.", "The remaining notes are on the crystal's structure and ground state.", "The crystal lies 19 meV per atom above another structure of this formula, a measured one (COD 2300211) in space group C2/c."]}, "run_times": {"this_property": ["Our DFT code, r²SCAN single point (32 atoms, 24 k-points): 24 s on 4 vCPUs (AMD EPYC).", "Our DFT code, HSE06 single point with band energies (32 atoms, 18 k-points, bands at 2 k-points): 2.9 min on 16 vCPUs (AMD EPYC).", "Our DFT code, r²SCAN single point with band energies (32 atoms, 54 k-points, bands at 4 k-points): 13 s on 16 vCPUs (AMD EPYC).", "Our DFT code, r²SCAN DFPT Γ-point phonons, permittivity and Born charges with their ground state (32 atoms, 24 k-points, further k-points of its own for the field's response): 2.2 min on 16 vCPUs (AMD EPYC).", "pydefect, finite-size charge corrections, 18 runs: 2 to 7 s each on 4 vCPUs, summing to 58 s.", "Its runs, timed or not, include those on the perfect crystal, and the semilocal search for the defect's structures."]}}